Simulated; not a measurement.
{"formula": "C23H13Cl2NO", "space_group": "P-1", "property": "electric field gradients and quadrupole couplings", "method": {"name": "r²SCAN+rVV10", "program": "dft", "known_error": "In our tests on 74 crystals, 83 quadrupole couplings of various elements lay typically 10% from the measured ones, and within 25% four times in five, though small ones can be far off."}, "notes": ["The gradients are for atoms at rest. Vzz is the tensor's principal value of largest size. A coupling is the size of eQVzz/h, for the isotope's tabulated quadrupole moment Q (Stone, IAEA, INDC(NDS)-0833, 2021). A site's number counts its element's sites in the structure's order.", "Our tests had no ²H, and no ¹⁴N in a molecule. Where water or a CH₃, NH₃ or NH₄ group turns, a measured coupling is an average, and can be far smaller."], "caution": "Some of these results are doubtful; see the notes after them.", "values": {"sites": {"C1": {"Vzz_1e21_V_per_m2": -2.68, "asymmetry": 0.25}, "C2": {"Vzz_1e21_V_per_m2": 3.12, "asymmetry": 0.94}, "C3": {"Vzz_1e21_V_per_m2": 2.23, "asymmetry": 0.13}, "C4": {"Vzz_1e21_V_per_m2": 3.23, "asymmetry": 0.73}, "C5": {"Vzz_1e21_V_per_m2": 2.87, "asymmetry": 0.35}, "C6": {"Vzz_1e21_V_per_m2": 2.83, "asymmetry": 0.35}, "C7": {"Vzz_1e21_V_per_m2": 1.62, "asymmetry": 0.36}, "C8": {"Vzz_1e21_V_per_m2": 2.57, "asymmetry": 0.1}, "C9": {"Vzz_1e21_V_per_m2": 2.79, "asymmetry": 0.2}, "C10": {"Vzz_1e21_V_per_m2": 2.9, "asymmetry": 0.32}, "C11": {"Vzz_1e21_V_per_m2": 2.81, "asymmetry": 0.13}, "C12": {"Vzz_1e21_V_per_m2": 2.84, "asymmetry": 0.32}, "C13": {"Vzz_1e21_V_per_m2": 2.89, "asymmetry": 0.14}, "C14": {"Vzz_1e21_V_per_m2": 3.4, "asymmetry": 0.25}, "C15": {"Vzz_1e21_V_per_m2": 2.7, "asymmetry": 0.22}, "C16": {"Vzz_1e21_V_per_m2": 2.73, "asymmetry": 0.22}, "C17": {"Vzz_1e21_V_per_m2": 2.8, "asymmetry": 0.19}, "C18": {"Vzz_1e21_V_per_m2": 2.85, "asymmetry": 0.11}, "C19": {"Vzz_1e21_V_per_m2": 2.62, "asymmetry": 0.05}, "C20": {"Vzz_1e21_V_per_m2": 2.53, "asymmetry": 0.03}, "C21": {"Vzz_1e21_V_per_m2": 2.56, "asymmetry": 0.03}, "C22": {"Vzz_1e21_V_per_m2": -2.39, "asymmetry": 0.37}, "C23": {"Vzz_1e21_V_per_m2": 3.07, "asymmetry": 0.08}, "H1": {"Vzz_1e21_V_per_m2": 2.88, "asymmetry": 0.06, "isotope": "2H", "quadrupole_coupling_size_MHz": 0.199, "highest_NQR_line_MHz": 0.152}, "H2": {"Vzz_1e21_V_per_m2": 2.84, "asymmetry": 0.06, "isotope": "2H", "quadrupole_coupling_size_MHz": 0.196, "highest_NQR_line_MHz": 0.15}, "H3": {"Vzz_1e21_V_per_m2": 1.91, "asymmetry": 0.29, "isotope": "2H", "quadrupole_coupling_size_MHz": 0.132, "highest_NQR_line_MHz": 0.109}, "H4": {"Vzz_1e21_V_per_m2": 2.88, "asymmetry": 0.06, "isotope": "2H", "quadrupole_coupling_size_MHz": 0.199, "highest_NQR_line_MHz": 0.152}, "H5": {"Vzz_1e21_V_per_m2": 2.87, "asymmetry": 0.06, "isotope": "2H", "quadrupole_coupling_size_MHz": 0.198, "highest_NQR_line_MHz": 0.151}, "H6": {"Vzz_1e21_V_per_m2": 2.92, "asymmetry": 0.08, "isotope": "2H", "quadrupole_coupling_size_MHz": 0.202, "highest_NQR_line_MHz": 0.155}, "H7": {"Vzz_1e21_V_per_m2": 2.9, "asymmetry": 0.06, "isotope": "2H", "quadrupole_coupling_size_MHz": 0.2, "highest_NQR_line_MHz": 0.153}, "H8": {"Vzz_1e21_V_per_m2": 2.86, "asymmetry": 0.07, "isotope": "2H", "quadrupole_coupling_size_MHz": 0.198, "highest_NQR_line_MHz": 0.152}, "H9": {"Vzz_1e21_V_per_m2": 2.92, "asymmetry": 0.08, "isotope": "2H", "quadrupole_coupling_size_MHz": 0.202, "highest_NQR_line_MHz": 0.155}, "H10": {"Vzz_1e21_V_per_m2": 2.82, "asymmetry": 0.08, "isotope": "2H", "quadrupole_coupling_size_MHz": 0.195, "highest_NQR_line_MHz": 0.15}, "H11": {"Vzz_1e21_V_per_m2": 2.85, "asymmetry": 0.08, "isotope": "2H", "quadrupole_coupling_size_MHz": 0.197, "highest_NQR_line_MHz": 0.151}, "H12": {"Vzz_1e21_V_per_m2": 2.62, "asymmetry": 0.07, "isotope": "2H", "quadrupole_coupling_size_MHz": 0.181, "highest_NQR_line_MHz": 0.139}, "H13": {"Vzz_1e21_V_per_m2": 2.86, "asymmetry": 0.06, "isotope": "2H", "quadrupole_coupling_size_MHz": 0.198, "highest_NQR_line_MHz": 0.151}, "O": {"Vzz_1e21_V_per_m2": 13.5, "asymmetry": 0.37, "isotope": "17O", "quadrupole_coupling_size_MHz": 8.35, "highest_NQR_line_MHz": 2.44}, "N": {"Vzz_1e21_V_per_m2": -7.75, "asymmetry": 0.04, "isotope": "14N", "quadrupole_coupling_size_MHz": 3.83, "highest_NQR_line_MHz": 2.91}, "Cl1": {"Vzz_1e21_V_per_m2": 36.0, "asymmetry": 0.07, "Vzz_axis": "towards a neighbouring C", "isotope": "35Cl", "quadrupole_coupling_size_MHz": 71.1, "highest_NQR_line_MHz": 35.6}, "Cl2": {"Vzz_1e21_V_per_m2": 36.0, "asymmetry": 0.12, "Vzz_axis": "towards a neighbouring C", "isotope": "35Cl", "quadrupole_coupling_size_MHz": 71.1, "highest_NQR_line_MHz": 35.6}}}, "structure": {"cell": {"a": 7.816, "b": 8.247, "c": 12.999, "alpha": 92.63, "beta": 103.37, "gamma": 89.88}, "sites": [["C", "2i", 0.0201, 0.0149, 0.2103], ["C", "2i", 0.0807, 0.2187, 0.055], ["C", "2i", 0.0904, 0.8272, 0.9445], ["C", "2i", 0.119, 0.9291, 0.8682], ["C", "2i", 0.1407, 0.4518, 0.3914], ["C", "2i", 0.1691, 0.524, 0.3048], ["C", "2i", 0.1935, 0.0631, 0.2079], ["C", "2i", 0.222, 0.1648, 0.1298], ["C", "2i", 0.2443, 0.2788, 0.5438], ["C", "2i", 0.2527, 0.7321, 0.6412], ["C", "2i", 0.2704, 0.3523, 0.4534], ["C", "2i", 0.2768, 0.7966, 0.5509], ["C", "2i", 0.3303, 0.5013, 0.2726], ["C", "2i", 0.3423, 0.0037, 0.2837], ["C", "2i", 0.3535, 0.5534, 0.7913], ["C", "2i", 0.3631, 0.5743, 0.1839], ["C", "2i", 0.3758, 0.1907, 0.6059], ["C", "2i", 0.3795, 0.6273, 0.701], ["C", "2i", 0.4332, 0.3287, 0.4238], ["C", "2i", 0.4329, 0.7664, 0.5144], ["C", "2i", 0.4616, 0.4012, 0.3323], ["C", "2i", 0.4616, 0.8316, 0.4209], ["C", "2i", 0.4806, 0.4523, 0.8474], ["H", "2i", 0.0178, 0.4694, 0.4153], ["H", "2i", 0.0699, 0.6011, 0.2591], ["H", "2i", 0.1121, 0.8929, 0.3286], ["H", "2i", 0.1204, 0.2952, 0.567], ["H", "2i", 0.1351, 0.7601, 0.669], ["H", "2i", 0.2014, 0.7869, 1.0037], ["H", "2i", 0.1785, 0.8763, 0.5074], ["H", "2i", 0.232, 0.5761, 0.8163], ["H", "2i", 0.262, 0.6508, 0.1397], ["H", "2i", 0.3549, 0.2002, 0.1285], ["H", "2i", 0.3533, 0.1436, 0.6781], ["H", "2i", 0.4725, 0.043, 0.277], ["H", "2i", 0.4576, 0.3945, 0.9163], ["O", "2i", 0.0101, 0.0807, 0.7162], ["N", "2i", 0.3208, 0.9068, 0.3552], ["Cl", "2i", 0.116, 0.3402, 0.9564], ["Cl", "2i", 0.3309, 0.9925, 0.8722]], "relaxed_in": "r²SCAN+rVV10", "starting_structure": "a measured one from the Crystallography Open Database"}, "ground_state": {"method": "r²SCAN+rVV10", "program": "dft", "energy_above_hull_meV_per_atom": 227, "magnetic_order": "none"}, "notes_on_the_results": {"notes": ["By Löwdin's projections, Cl1's p orbital along the axis of Vzz holds 1.27 electrons, and the two across it 1.94 each on average; Cl2's p orbital along the axis of Vzz holds 1.27 electrons, and the two across it 1.93 each on average. These counts move charge from anions to cations, so they compare only between sites with like neighbours, and to about 0.03 electron. In our tests such counts followed large changes of a gradient, but not always those of about 10%.", "Where the asymmetry is near 1, Vzz's sign and axis say little.", "The remaining notes are on the crystal's structure and ground state.", "In our tests on crystals of molecules, so narrow a gap in r²SCAN+rVV10 was typically 25 to 40% narrower than HSE06's, which may itself be too narrow."]}, "run_times": {"this_property": ["r²SCAN+rVV10 single point with electric field gradients (80 atoms, 60 k-points): 70 s on 16 vCPUs (Intel Xeon).", "r²SCAN+rVV10 single point (80 atoms, 60 k-points): 52 s on 16 vCPUs (AMD EPYC).", "Together these used 33 vCPU-minutes."]}}